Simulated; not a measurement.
{"formula": "CuInSiSe4", "space_group": "I-4", "property": "lattice thermal conductivity", "of": {"temperature_K": 300}, "method": {"name": "the phonons' Boltzmann equation with three-phonon, four-phonon and isotope scattering, and wave-like tunnelling between branches, on forces from r²SCAN+rVV10", "program": "The DFT code, phono3py 4.13 and FourPhonon 1.3, with our own scripts for the force constants", "known_error": "In our test of r²SCAN near 300 K on 44 crystals that are bonded in three dimensions, it lay typically 13% above single crystals' measured values and 50% above polycrystals', and one in ten was off by a factor of 2."}, "notes": ["The crystal is taken as perfectly ordered, and any mixing of its elements on one kind of site, as in a solid solution, would usually lower the conductivity, and greatly if their masses differ widely.", "The conductivity is a mean over directions, for the perfect lattice as it is at 0 K, whether or not that survives to this temperature.", "The force constants were fitted to the forces in 206 randomly displaced supercells, with Born charges found by perturbation theory with r²SCAN.", "The strongest bonds set the cubic forces' share, which says little of a loosely held atom.", "The carriers' medians are weighted by the heat that each mode carries, and that of the free path needn't be the product of the other two. These medians follow whichever modes still carry the heat, so more scattering can raise them.", "Branches are counted from the lowest at each wavevector.", "The phonons' mesh has 1,694 wavevectors, and a listed mode's share of the heat is that of all its equivalent wavevectors together. The modes nearest Γ also stand for the longer waves that the mesh misses, so their shares, and those of the lowest frequencies, depend on the mesh.", "Tunnelling between branches is in the conductivity, and is left out of the shares of the heat and of the medians.", "The grains' walls are taken to scatter every phonon. The values by axis within one grain include tunnelling.", "Wavevectors q are in the reciprocal axes of the conventional cell.", "The remaining notes are on the crystal's structure and ground state.", "r²SCAN+rVV10 puts Cu's and Ag's filled d levels too high, so such a compound's gap is typically 0.6 to 1.1 eV too narrow, and can close."], "values": {"conductivity_W_per_m_K": 5.0, "conductivity_by_axis_W_per_m_K": {"a": 4.4, "b": 4.4, "c": 6.2}, "isotopically_pure_conductivity_W_per_m_K": 5.1, "conductivity_in_100_nm_grains_W_per_m_K": 2.5, "conductivity_by_axis_within_one_100_nm_grain_W_per_m_K": {"a": 2.1, "b": 2.1, "c": 3.1}, "frequency_below_which_heat_is_carried_in_100_nm_grains_cm-1": {"50%": 40, "90%": 69}, "percent_of_heat_by_the_lowest_three_branches_in_100_nm_grains": 87, "lattice_thermal_diffusivity_mm2_per_s": 3.2, "isochoric_heat_capacity_MJ_per_m3_K": 1.56, "heat_carriers": {"median_free_path_nm": 100, "median_speed_km_per_s": 1.9, "median_lifetime_ps": 40, "percent_of_heat_capacity_that_carries_half_the_heat": 0.76}, "frequency_below_which_heat_is_carried_cm-1": {"50%": 31, "90%": 54}, "percent_of_heat_by_frequency_cm-1": {"0 to 10": 4, "10 to 20": 24, "20 to 30": 18, "30 to 40": 21, "40 to 50": 18, "50 to 60": 7, "60 to 70": 2, "over 70": 5}, "percent_of_heat_by_branch": {"1": 42, "2": 28, "3": 23, "4": 1, "5": 1, "6": 1, "7 to 21": 3}, "modes_that_carry_the_most_heat": [{"branch": 1, "at": "q = (1/11, 0, 0)", "equivalent_wavevectors": 4, "frequency_cm-1": 10, "speed_km_per_s": 1.9, "lifetime_ps": 540, "percent_of_heat": 4.2}, {"branch": 3, "at": "q = (1/11, 0, 1/7)", "equivalent_wavevectors": 8, "frequency_cm-1": 28, "speed_km_per_s": 3.8, "lifetime_ps": 65, "percent_of_heat": 3.4}, {"branch": 1, "at": "q = (1/11, 0, 1/7)", "equivalent_wavevectors": 8, "frequency_cm-1": 11, "speed_km_per_s": 1.6, "lifetime_ps": 310, "percent_of_heat": 2.8}, {"branch": 2, "at": "q = (1/11, 0, 1/7)", "equivalent_wavevectors": 8, "frequency_cm-1": 17, "speed_km_per_s": 2.4, "lifetime_ps": 120, "percent_of_heat": 2.5}, {"branch": 3, "at": "q = (1/11, 0, 0)", "equivalent_wavevectors": 4, "frequency_cm-1": 18, "speed_km_per_s": 3.4, "lifetime_ps": 95, "percent_of_heat": 2.5}, {"branch": 1, "at": "q = (1/11, 1/11, 1/7)", "equivalent_wavevectors": 8, "frequency_cm-1": 14, "speed_km_per_s": 2.0, "lifetime_ps": 170, "percent_of_heat": 2.4}, {"branch": 3, "at": "q = (0, 0, 1/7)", "equivalent_wavevectors": 2, "frequency_cm-1": 16, "speed_km_per_s": 3.4, "lifetime_ps": 210, "percent_of_heat": 2.3}, {"branch": 2, "at": "q = (1/11, 0, 0)", "equivalent_wavevectors": 4, "frequency_cm-1": 13, "speed_km_per_s": 2.5, "lifetime_ps": 160, "percent_of_heat": 2.2}], "heat_capacity_weighted_anharmonic_linewidth_percent_of_frequency": 1.7, "cubic_forces_at_classical_thermal_displacements_percent_of_harmonic": 19, "four_phonon_percent_of_heat_carrying_phonons_scattering": 13, "tunnelling_percent_of_conductivity": 1}, "structure": {"cell": {"a": 5.78, "c": 10.32}, "sites": [["Cu", "2a", 0, 0, 0], ["In", "2b", 0, 0, 0.5], ["Si", "2c", 0, 0.5, 0.25], ["Se", "8g", 0.2279, 0.2422, 0.1402]], "relaxed_in": "r²SCAN+rVV10", "starting_structure": "a calculated one, made by putting other elements into a structure from the Materials Project or the Crystallography Open Database and relaxing it with the learned potential PET-OMat"}, "ground_state": {"method": "r²SCAN+rVV10", "program": "dft", "energy_above_hull_meV_per_atom": 0, "magnetic_order": "none"}, "notes_on_the_results": {"notes": ["The conductivity would be 16% higher without four-phonon scattering, and 1% lower in the relaxation-time approximation.", "Our own correction for the longest sound waves, which phono3py's mesh samples poorly, gives 12% of the conductivity.", "By the fitted force constants, the lowest optical mode at Γ is 64 cm⁻¹, with 62% of its kinetic energy on Se, 23% on Cu and 15% on In; and the lowest mode of the waves that double the cell, at q = (1/2, 0, 1/2), is 42 cm⁻¹, with 53% of its kinetic energy on Se, 29% on In and 13% on Cu. A mode can be low because its atoms are heavy, so these shares needn't show which atom is held most loosely.", "A separate calculation of its harmonic spectrum, by frozen waves, found no imaginary mode at its own wavevectors."]}, "run_times": {"this_property": ["Drawing of randomly displaced supercells: 2 s on 4 vCPUs (AMD EPYC).", "r²SCAN+rVV10 single point, 156 runs: from 5 s (28 atoms, 12 k-points) to 17 s (35 atoms, 12 k-points) on 16 vCPUs, summing to 28 min.", "r²SCAN+rVV10 single point, 54 runs: from 14 s (21 atoms, 12 k-points) to 30 s (28 atoms, 9 k-points) on 4 vCPUs (AMD EPYC), summing to 19 min.", "r²SCAN DFPT permittivity and Born charges with their ground state (7 atoms, 128 k-points, further k-points of its own for the field's response): 33 s on 16 vCPUs (AMD EPYC).", "phono3py and FourPhonon, phonon Boltzmann transport with three-phonon scattering and randomly sampled four-phonon processes, after a fit of force constants to given forces (7 atoms, 1,694 three-phonon q-points): 5.2 min on 16 vCPUs (AMD EPYC).", "Together these used 10 vCPU-hours."]}}